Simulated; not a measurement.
{"formula": "MnCoGe4", "space_group": "I4/m", "property": "electric field gradients and quadrupole couplings", "method": {"name": "r²SCAN", "program": "dft", "known_error": "In our tests on 74 crystals, none a known magnet or with a U, 83 quadrupole couplings lay typically 10% from the measured ones, but small ones can be far off, and in four salts with nearly degenerate d orbitals Fe's Mössbauer splittings were mostly 1.6 to 3 times too large."}, "notes": ["The gradients are for atoms at rest. Vzz is the tensor's principal value of largest size. A coupling is the size of eQVzz/h, for the isotope's tabulated quadrupole moment Q (Stone, IAEA, INDC(NDS)-0833, 2021). A site's number counts its element's sites in the structure's order.", "The gradients are those of the magnetic state, whose order, uneven filling of the orbitals or slight distortion can give a site a gradient or an asymmetry that the structure's symmetry forbids. Where it makes a site's atoms differ, the largest is given. An NQR line leaves out the hyperfine field of that order, which would split it.", "The remaining notes are on the crystal's structure and ground state.", "r²SCAN puts the magnetic metals Cr, Fe and Co too low in energy beside many of their compounds, so one that has been made can seem unstable, most of all where that element is among its competing phases.", "r²SCAN can give a metal moments that are too large, or that the real one lacks, and can choose the wrong order."], "caution": "Some of these results are doubtful; see the notes after them.", "structure": {"cell": {"a": 5.869, "c": 10.531}, "sites": [["Mn", "2a", 0, 0, 0], ["Mn", "2b", 0, 0, 0.5], ["Co", "4e", 0, 0, 0.2389], ["Ge", "16i", 0.1496, 0.3409, 0.3634]], "relaxed_in": "r²SCAN", "starting_structure": "a calculated one from the Alexandria database"}, "values": {"sites": {"Mn1": {"Vzz_1e21_V_per_m2": -6.54, "asymmetry": 0.0, "isotope": "55Mn", "quadrupole_coupling_size_MHz": 52.1, "highest_NQR_line_MHz": 15.6}, "Mn2": {"Vzz_1e21_V_per_m2": -2.89, "asymmetry": 0.0, "isotope": "55Mn", "quadrupole_coupling_size_MHz": 23.1, "highest_NQR_line_MHz": 6.93}, "Co": {"Vzz_1e21_V_per_m2": -1.09, "asymmetry": 0.0, "Vzz_axis": "along c (towards a neighbouring Mn)", "isotope": "59Co", "quadrupole_coupling_size_MHz": 11.1, "highest_NQR_line_MHz": 2.37}, "Ge": {"Vzz_1e21_V_per_m2": -5.64, "asymmetry": 0.82, "isotope": "73Ge", "quadrupole_coupling_size_MHz": 26.7, "highest_NQR_line_MHz": 4.2}}}, "ground_state": {"method": "r²SCAN", "program": "dft", "energy_above_hull_meV_per_atom": 163, "magnetic_order": "ferrimagnetic"}, "notes_on_the_results": {"notes": ["By Löwdin's projections, Co's d orbitals hold 7.95 electrons, and dxy + dx²−y² − (dxz + dyz)/2 − dz² is −0.03, with z along the axis of Vzz. These counts move charge from anions to cations, so they compare only between sites with like neighbours, and to about 0.03 electron. A positive imbalance makes Vzz more positive, but uneven p orbitals, which aren't counted, often outweigh it.", "At Mn1, Mn2 and Ge, a coarser mesh of k-points may change the gradient by up to a quarter, or by 0.04 × 10²¹ V/m² where it is small.", "Where the asymmetry is near 1, Vzz's sign and axis say little.", "The remaining notes are on the crystal's structure and ground state.", "The crystal's relaxation began in space group I4/mcm with 12 atoms in the primitive cell, and didn't keep that symmetry.", "Against the structure on which the magnetic orders were first compared, the lowest one's relaxation strains the crystal by up to 2.2% and shifts atoms by up to 0.11 Å."]}, "run_times": {"this_property": ["r²SCAN single point with electric field gradients, 2 runs (12 atoms, spin-polarised): 50 s (576 k-points) and 71 s (1,024 k-points) on 16 vCPUs (AMD EPYC).", "r²SCAN single point (12 atoms, 576 k-points, spin-polarised): 56 s on 16 vCPUs (AMD EPYC).", "Together these used 47 vCPU-minutes."]}}